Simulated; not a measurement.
{"formula": "La2CoGaSn", "space_group": "P4/mmm", "property": "Bader charges", "method": {"name": "r²SCAN, with Bader's analysis of the density", "program": "our DFT code", "known_error": "In our tests on over 100 crystals, our DFT code's and VASP's mean charges of an element differed by 0.01 e in the median, and by about 0.3 e at most, in perchlorates, where our DFT code's match a calculation with all the electrons."}, "notes": ["A Bader charge is not an oxidation state: in a salt it's usually smaller, and in an alloy it also counts how the atoms share the space.", "Our own script averages the atoms' charges, and gives any maximum of the density on a bond between two like atoms of a non-metal or metalloid to those atoms.", "Electrons between the atoms, as in an electride, count as an atom's unless the density has a maximum there.", "The values leave out spin–orbit coupling.", "The remaining notes are on the crystal's structure and ground state.", "r²SCAN puts the magnetic metals Cr, Fe and Co too low in energy beside many of their compounds, so one that has been made can seem unstable, most of all where that element is among its competing phases."], "values": {"mean_charges_e": {"La": 1.27, "Co": -0.91, "Ga": -0.19, "Sn": -1.43}, "mean_basin_volumes_Å3": {"La": 23.8, "Co": 16.7, "Ga": 22.5, "Sn": 40.9}}, "structure": {"cell": {"a": 5.244, "c": 4.643}, "sites": [["La", "2e", 0, 0.5, 0.5], ["Co", "1b", 0, 0, 0.5], ["Ga", "1a", 0, 0, 0], ["Sn", "1c", 0.5, 0.5, 0]], "relaxed_in": "r²SCAN", "starting_structure": "a calculated one from the Alexandria database"}, "ground_state": {"method": "r²SCAN", "program": "our DFT code", "energy_above_hull_meV_per_atom": 162, "magnetic_order": "none"}, "run_times": {"this_property": ["Our DFT code, r²SCAN single point with Bader charges (5 atoms, 686 k-points): 19 s on 4 vCPUs (AMD EPYC)."]}}